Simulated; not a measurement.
{"material": "amorphous Ga₂O₃ on InP", "family": "amorphous insulators on silicon, germanium and other cubic channels", "design": {"channel": "InP", "host": "Ga", "guest": null, "share": 0.4, "nitrogen": 0}, "what": "one periodic stack of amorphous Ga₂O₃ and InP(001), with two interfaces", "formula": "Ga68In48O114P40", "method": "A stack is periodic, with two abrupt interfaces on InP(001), and has no native oxide, interlayer, hydrogen or fixed charge. Both of the channel's faces end in In. The insulator has just enough extra anions to take the electrons of the faces' cut bonds. The insulator was melted and quenched between the faces by the learned potential PET-MAD, with every mass set to 25 u, under restraints that keep the channel whole, its back bonds free of anions, the anions apart and the film unpolarised. Then r²SCAN relaxed it for up to about eight steps at one k-point, with the channel's inner planes held, and lined up the two sides by the potentials at their atoms. The insulator's edges are medians over 6 cells of the glass alone, which PET-MAD quenched and r²SCAN relaxed. They are from PBE0 with 1/ε∞ of exact exchange, in one snapshot of PET-MAD's zero-point and 300 K vibrations. The channel's edges are HSE06's at r²SCAN's lattice, with the valence edge raised as spin–orbit coupling raises r²SCAN's. The code is our DFT code, but for the channel's lattice and spin–orbit shift and the glass's ε∞, which are VASP's.", "check_against_measurements": {"summary": "This method failed its check, against internal photoemission from one group on 12 channels and photoemission from seven groups on silicon. Between channels, a change in the insulator's conduction edge over the channel's valence edge was 0.68 eV off (root mean square), where 0.5 was allowed and predicting no change gives 0.70. A change of insulator was 0.69 eV off for electrons, against 0.64, and 0.87 for holes, against 0.92. Without silica, both were about twice as far off as predicting no change. Against internal photoemission, the conduction edges of insulators other than silica lay 0.5 eV too low on silicon, on average, and 0.5 eV too high on germanium. Barriers for holes were 0.7 eV too high on average, and Al₂O₃'s and HfO₂'s on silicon 0.9 to 2.3 eV too high. Nine of the alloy channels weren't compared, SiGe among them. The channel's gap, which the barrier for electrons subtracts, is unchecked, as are the density, the permittivity and the bonds.", "properties": {}}, "caveats": ["The potential feels no long-range field, and it sets where the ions near the interface end up, and so the interface's dipole. Melting eight pairs again in r²SCAN moved their mean barriers by up to 0.7 eV, and the standard errors leave that out.", "A stack has a gap if r²SCAN gives it over 0.3 eV at its one k-point. The others are averaged in, and the mean is unsound if they are the majority.", "By our own rule, a cell is partly crystallised if its cations' strongest Bragg peak is over half a perfect crystal's. Glassy ones have 0.15 to 0.4 of it, and some lie between.", "The hybrid's gaps of these glasses can miss those of real films by about 2 eV either way. Silica's is 9.9 eV against a measured 8.9 (Afanas'ev and Stesmans, 2000)."], "this_stack": {"electron_barrier_ev": 0.806, "hole_barrier_ev": 2.551, "r2scan_gap_at_one_k_point_ev": 1.325}, "mean_of_all_stacks": {"electron_barrier_ev": 0.389, "hole_barrier_ev": 2.968, "percent_with_a_gap": 100.0}, "partly_crystallised": false, "strongest_bragg_peak_of_the_cations": 0.186, "mean_atom_of_the_channel_faces": {"bonds_to_insulator_anions": 2.375, "bonds_to_insulator_cations": 0.312, "bonds_along_the_face": 0.0, "share_with_under_four_bonds": 0.0}, "largest_force_left_ev_angstrom": 0.097, "quench_ps": 14.4, "structure_from_learned_potential": {"lattice_angstrom": [[11.81, 0.0, 0.0], [0.0, 11.81, 0.0], [0.0, 0.0, 33.633]], "sites_fractional": [["In", 0.029, 0.0074, 0.4348], ["In", 0.2273, 0.2569, 0.4282], ["In", 0.0405, 0.5788, 0.4526], ["In", 0.282, 0.7697, 0.4306], ["In", 0.5143, 0.0165, 0.437], ["In", 0.7647, 0.2353, 0.4329], ["In", 0.4546, 0.4621, 0.4464], ["In", 0.7808, 0.7897, 0.4384], ["P", 0.1122, 0.4086, 0.3958], ["P", 0.3755, 0.1323, 0.3953], ["P", 0.1433, 0.883, 0.39], ["P", 0.3838, 0.6129, 0.3945], ["P", 0.6238, 0.3792, 0.402], ["P", 0.8864, 0.1179, 0.3888], ["P", 0.6277, 0.88, 0.3947], ["P", 0.8874, 0.6376, 0.3993], ["In", 0.0055, 0.2614, 0.3525], ["In", 0.2601, 0.011, 0.3479], ["In", 0.0054, 0.7545, 0.3509], ["In", 0.2498, 0.5021, 0.35], ["In", 0.507, 0.2577, 0.3522], ["In", 0.751, 0.0017, 0.3494], ["In", 0.5044, 0.7493, 0.3516], ["In", 0.7539, 0.5062, 0.355], ["P", 0.125, 0.125, 0.3072], ["P", 0.375, 0.375, 0.3072], ["P", 0.125, 0.625, 0.3072], ["P", 0.375, 0.875, 0.3072], ["P", 0.625, 0.125, 0.3072], ["P", 0.875, 0.375, 0.3072], ["P", 0.625, 0.625, 0.3072], ["P", 0.875, 0.875, 0.3072], ["In", 0.0, 0.0, 0.2634], ["In", 0.25, 0.25, 0.2634], ["In", 0.0, 0.5, 0.2634], ["In", 0.25, 0.75, 0.2634], ["In", 0.5, 0.0, 0.2634], ["In", 0.75, 0.25, 0.2634], ["In", 0.5, 0.5, 0.2634], ["In", 0.75, 0.75, 0.2634], ["P", 0.125, 0.375, 0.2195], ["P", 0.375, 0.125, 0.2195], ["P", 0.125, 0.875, 0.2195], ["P", 0.375, 0.625, 0.2195], ["P", 0.625, 0.375, 0.2195], ["P", 0.875, 0.125, 0.2195], ["P", 0.625, 0.875, 0.2195], ["P", 0.875, 0.625, 0.2195], ["In", 0.0, 0.25, 0.1756], ["In", 0.25, 0.0, 0.1756], ["In", 0.0, 0.75, 0.1756], ["In", 0.25, 0.5, 0.1756], ["In", 0.5, 0.25, 0.1756], ["In", 0.75, 0.0, 0.1756], ["In", 0.5, 0.75, 0.1756], ["In", 0.75, 0.5, 0.1756], ["P", 0.125, 0.125, 0.1317], ["P", 0.375, 0.375, 0.1317], ["P", 0.125, 0.625, 0.1317], ["P", 0.375, 0.875, 0.1317], ["P", 0.625, 0.125, 0.1317], ["P", 0.875, 0.375, 0.1317], ["P", 0.625, 0.625, 0.1317], ["P", 0.875, 0.875, 0.1317], ["In", 0.0122, 0.9871, 0.0864], ["In", 0.2567, 0.243, 0.0873], ["In", 0.0153, 0.4923, 0.0852], ["In", 0.2635, 0.7334, 0.0834], ["In", 0.5115, 0.9859, 0.0878], ["In", 0.7588, 0.2428, 0.0913], ["In", 0.5015, 0.4995, 0.0862], ["In", 0.76, 0.7411, 0.0857], ["P", 0.1535, 0.3715, 0.0391], ["P", 0.3908, 0.1179, 0.0455], ["P", 0.1395, 0.8608, 0.0387], ["P", 0.3824, 0.5986, 0.0338], ["P", 0.6404, 0.3718, 0.0497], ["P", 0.8817, 0.1198, 0.0488], ["P", 0.6206, 0.8467, 0.0408], ["P", 0.9022, 0.6262, 0.04], ["In", 0.003, 0.2537, 0.0082], ["In", 0.2984, 0.9683, 0.0033], ["In", 0.0543, 0.7094, 0.9898], ["In", 0.2904, 0.4426, 0.9755], ["In", 0.5365, 0.234, 0.0066], ["In", 0.7524, 0.9859, 0.0102], ["In", 0.5072, 0.7176, 0.9858], ["In", 0.7719, 0.4868, 0.0061], ["O", 0.086, 0.4291, 0.7277], ["O", 0.6449, 0.1271, 0.4575], ["Ga", 0.4729, 0.0442, 0.6996], ["O", 0.1709, 0.5811, 0.9688], ["Ga", 0.0455, 0.8407, 0.886], ["Ga", 0.864, 0.9175, 0.728], ["O", 0.5929, 0.4548, 0.8945], ["O", 0.1856, 0.9063, 0.8816], ["Ga", 0.4161, 0.5415, 0.5496], ["O", 0.0065, 0.6366, 0.7607], ["Ga", 0.4676, 0.0614, 0.7896], ["O", 0.2454, 0.5864, 0.715], ["O", 0.211, 0.3373, 0.832], ["Ga", 0.4736, 0.7983, 0.7476], ["O", 0.5749, 0.8001, 0.791], ["O", 0.1068, 0.2187, 0.6952], ["O", 0.7418, 0.2432, 0.7767], ["Ga", 0.2093, 0.0652, 0.7662], ["Ga", 0.4167, 0.637, 0.891], ["Ga", 0.1949, 0.1644, 0.9323], ["Ga", 0.816, 0.5233, 0.6708], ["Ga", 0.5176, 0.2559, 0.7286], ["O", 0.4581, 0.5737, 0.4955], ["O", 0.2191, 0.6181, 0.8047], ["O", 0.6693, 0.5841, 0.9713], ["Ga", 0.0031, 0.1111, 0.7148], ["Ga", 0.5461, 0.4698, 0.6292], ["O", 0.9669, 0.5843, 0.6769], ["Ga", 0.1143, 0.2157, 0.8344], ["O", 0.1434, 0.7266, 0.4659], ["O", 0.8367, 0.1569, 0.9287], ["O", 0.324, 0.353, 0.4712], ["O", 0.4463, 0.3403, 0.966], ["O", 0.7826, 0.8592, 0.8402], ["Ga", 0.3092, 0.7281, 0.6078], ["Ga", 0.3152, 0.5702, 0.7657], ["Ga", 0.8307, 0.316, 0.9349], ["Ga", 0.533, 0.4519, 0.8437], ["Ga", 0.1696, 0.5396, 0.5843], ["O", 0.8905, 0.9129, 0.4608], ["O", 0.4848, 0.0282, 0.4985], ["Ga", 0.0237, 0.3259, 0.5749], ["Ga", 0.7059, 0.3951, 0.7613], ["Ga", 0.3773, 0.2593, 0.6511], ["O", 0.2569, 0.8528, 0.6372], ["O", 0.6076, 0.1277, 0.7113], ["Ga", 0.5428, 0.3321, 0.9232], ["O", 0.2928, 0.7263, 0.8998], ["O", 0.6799, 0.003, 0.9001], ["Ga", 0.3402, 0.3104, 0.7984], ["Ga", 0.0696, 0.6384, 0.8121], ["O", 0.6738, 0.8788, 0.6059], ["Ga", 0.9649, 0.7119, 0.5435], ["Ga", 0.2144, 0.8577, 0.6953], ["O", 0.5496, 0.1825, 0.9015], ["O", 0.7022, 0.4507, 0.6398], ["Ga", 0.8693, 0.9613, 0.5137], ["O", 0.1657, 0.5353, 0.495], ["O", 0.3234, 0.6721, 0.5551], ["O", 0.4546, 0.645, 0.7637], ["O", 0.9126, 0.1054, 0.53], ["O", 0.8567, 0.414, 0.8967], ["O", 0.336, 0.4144, 0.7568], ["Ga", 0.208, 0.3271, 0.723], ["O", 0.7405, 0.5849, 0.7171], ["Ga", 0.8422, 0.6982, 0.8445], ["Ga", 0.402, 0.9065, 0.5189], ["O", 0.3243, 0.026, 0.8044], ["O", 0.7854, 0.9159, 0.6787], ["O", 0.2503, 0.8593, 0.5173], ["Ga", 0.2444, 0.0201, 0.8517], ["O", 0.475, 0.9648, 0.7464], ["O", 0.063, 0.7354, 0.9268], ["Ga", 0.851, 0.607, 0.7585], ["O", 0.734, 0.1834, 0.6308], ["O", 0.6817, 0.6926, 0.4797], ["O", 0.2462, 0.5965, 0.6281], ["O", 0.5797, 0.0226, 0.8242], ["Ga", 0.6382, 0.0793, 0.5105], ["Ga", 0.1251, 0.9448, 0.5328], ["O", 0.0416, 0.4678, 0.5906], ["O", 0.4116, 0.9544, 0.5744], ["O", 0.4024, 0.1871, 0.6999], ["O", 0.1088, 0.678, 0.5598], ["O", 0.0982, 0.2995, 0.5236], ["Ga", 0.5373, 0.0376, 0.8779], ["O", 0.9212, 0.6308, 0.4978], ["O", 0.9988, 0.7613, 0.8417], ["O", 0.0544, 0.1516, 0.9582], ["O", 0.4277, 0.8189, 0.4642], ["O", 0.9511, 0.9642, 0.8962], ["O", 0.6308, 0.3526, 0.7143], ["O", 0.7175, 0.4626, 0.5109], ["O", 0.9809, 0.8686, 0.5383], ["Ga", 0.9757, 0.4437, 0.8659], ["Ga", 0.9477, 0.3577, 0.7302], ["O", 0.612, 0.4725, 0.7963], ["Ga", 0.9563, 0.7414, 0.6712], ["Ga", 0.8801, 0.2147, 0.806], ["Ga", 0.7899, 0.0512, 0.6534], ["O", 0.0581, 0.0259, 0.6606], ["Ga", 0.0111, 0.9622, 0.6136], ["O", 0.4512, 0.9679, 0.6539], ["Ga", 0.3201, 0.5229, 0.6722], ["Ga", 0.0874, 0.5909, 0.7157], ["O", 0.9458, 0.8147, 0.6216], ["O", 0.2376, 0.2217, 0.7636], ["O", 0.6953, 0.197, 0.5409], ["O", 0.3827, 0.8487, 0.9669], ["Ga", 0.6784, 0.1341, 0.9336], ["Ga", 0.7194, 0.7354, 0.6956], ["O", 0.853, 0.4448, 0.7637], ["Ga", 0.7162, 0.3087, 0.6633], ["O", 0.4129, 0.3585, 0.8465], ["O", 0.231, 0.3175, 0.9307], ["Ga", 0.5882, 0.6414, 0.7984], ["O", 0.8879, 0.9394, 0.9764], ["O", 0.8623, 0.762, 0.7206], ["O", 0.0955, 0.0407, 0.4926], ["O", 0.8699, 0.2826, 0.48], ["O", 0.3333, 0.511, 0.9098], ["Ga", 0.6621, 0.594, 0.9172], ["O", 0.7693, 0.6566, 0.8885], ["O", 0.5788, 0.7899, 0.703], ["O", 0.78, 0.6803, 0.6482], ["O", 0.1479, 0.9814, 0.585], ["O", 0.6275, 0.0918, 0.9831], ["Ga", 0.6791, 0.9081, 0.8042], ["O", 0.2339, 0.9936, 0.7197], ["O", 0.1187, 0.0731, 0.8118], ["O", 0.4969, 0.6072, 0.8444], ["O", 0.3967, 0.9731, 0.8805], ["O", 0.9442, 0.5591, 0.8318], ["Ga", 0.1765, 0.6207, 0.9157], ["Ga", 0.4634, 0.8122, 0.6671], ["Ga", 0.7373, 0.122, 0.7415], ["O", 0.4658, 0.5523, 0.6654], ["O", 0.7551, 0.6629, 0.7976], ["O", 0.9668, 0.2225, 0.7582], ["O", 0.8687, 0.3093, 0.5676], ["Ga", 0.5385, 0.8562, 0.5848], ["O", 0.8452, 0.1269, 0.7004], ["Ga", 0.7793, 0.3288, 0.523], ["Ga", 0.7899, 0.781, 0.6061], ["Ga", 0.8215, 0.1597, 0.5771], ["O", 0.5374, 0.5195, 0.5781], ["O", 0.047, 0.2035, 0.6041], ["Ga", 0.0093, 0.1914, 0.4957], ["O", 0.0988, 0.7553, 0.6938], ["O", 0.718, 0.9511, 0.5202], ["O", 0.8277, 0.0968, 0.8324], ["O", 0.6774, 0.2977, 0.9497], ["O", 0.3581, 0.7927, 0.7072], ["Ga", 0.8153, 0.989, 0.8692], ["O", 0.5104, 0.3163, 0.6359], ["Ga", 0.1313, 0.1603, 0.645], ["O", 0.8563, 0.3691, 0.6849], ["O", 0.9815, 0.2969, 0.8383], ["Ga", 0.2179, 0.3965, 0.5102], ["O", 0.4632, 0.7506, 0.6176], ["O", 0.1916, 0.1488, 0.8779], ["Ga", 0.2551, 0.3975, 0.8813], ["Ga", 0.5295, 0.7155, 0.4898], ["O", 0.8689, 0.0298, 0.6048], ["O", 0.0698, 0.1899, 0.4431], ["O", 0.515, 0.7999, 0.5346], ["O", 0.9976, 0.9773, 0.7406], ["Ga", 0.7705, 0.6026, 0.515], ["Ga", 0.314, 0.8851, 0.9177], ["Ga", 0.9434, 0.0463, 0.9441], ["O", 0.5294, 0.6849, 0.9243], ["O", 0.8901, 0.3682, 0.9819], ["Ga", 0.3092, 0.9902, 0.6145], ["O", 0.2774, 0.3685, 0.6725], ["O", 0.2849, 0.4485, 0.5572], ["O", 0.8164, 0.6913, 0.5609], ["O", 0.1205, 0.4974, 0.884], ["O", 0.7475, 0.9749, 0.7604], ["Ga", 0.2072, 0.6941, 0.5159], ["O", 0.4723, 0.2177, 0.7797], ["O", 0.2626, 0.0312, 0.9473], ["O", 0.2848, 0.1427, 0.6292]]}, "structure_after_r2scan": {"lattice_angstrom": [[11.81, 0.0, 0.0], [0.0, 11.81, 0.0], [0.0, 0.0, 33.633]], "sites_fractional": [["In", 0.014, 0.0108, 0.4367], ["In", 0.2153, 0.26, 0.4297], ["In", 0.0209, 0.5796, 0.4538], ["In", 0.2669, 0.7667, 0.4301], ["In", 0.4981, 0.0167, 0.4385], ["In", 0.7492, 0.2341, 0.4338], ["In", 0.4406, 0.4636, 0.4486], ["In", 0.7668, 0.7897, 0.4402], ["P", 0.1028, 0.4101, 0.3956], ["P", 0.3646, 0.135, 0.3964], ["P", 0.1322, 0.8873, 0.3915], ["P", 0.3765, 0.613, 0.3957], ["P", 0.6127, 0.3806, 0.4035], ["P", 0.8767, 0.1204, 0.3902], ["P", 0.6169, 0.8821, 0.396], ["P", 0.8762, 0.6401, 0.3999], ["In", 0.0023, 0.2583, 0.3524], ["In", 0.2561, 0.0081, 0.3484], ["In", 0.0019, 0.7523, 0.3513], ["In", 0.2462, 0.4985, 0.3502], ["In", 0.5025, 0.2548, 0.3526], ["In", 0.7467, 0.9981, 0.3501], ["In", 0.5011, 0.7468, 0.3521], ["In", 0.7489, 0.5028, 0.3552], ["P", 0.125, 0.125, 0.3072], ["P", 0.375, 0.375, 0.3072], ["P", 0.125, 0.625, 0.3072], ["P", 0.375, 0.875, 0.3072], ["P", 0.625, 0.125, 0.3072], ["P", 0.875, 0.375, 0.3072], ["P", 0.625, 0.625, 0.3072], ["P", 0.875, 0.875, 0.3072], ["In", 0.0, 0.0, 0.2634], ["In", 0.25, 0.25, 0.2634], ["In", 0.0, 0.5, 0.2634], ["In", 0.25, 0.75, 0.2634], ["In", 0.5, 0.0, 0.2634], ["In", 0.75, 0.25, 0.2634], ["In", 0.5, 0.5, 0.2634], ["In", 0.75, 0.75, 0.2634], ["P", 0.125, 0.375, 0.2195], ["P", 0.375, 0.125, 0.2195], ["P", 0.125, 0.875, 0.2195], ["P", 0.375, 0.625, 0.2195], ["P", 0.625, 0.375, 0.2195], ["P", 0.875, 0.125, 0.2195], ["P", 0.625, 0.875, 0.2195], ["P", 0.875, 0.625, 0.2195], ["In", 0.0, 0.25, 0.1756], ["In", 0.25, 0.0, 0.1756], ["In", 0.0, 0.75, 0.1756], ["In", 0.25, 0.5, 0.1756], ["In", 0.5, 0.25, 0.1756], ["In", 0.75, 0.0, 0.1756], ["In", 0.5, 0.75, 0.1756], ["In", 0.75, 0.5, 0.1756], ["P", 0.125, 0.125, 0.1317], ["P", 0.375, 0.375, 0.1317], ["P", 0.125, 0.625, 0.1317], ["P", 0.375, 0.875, 0.1317], ["P", 0.625, 0.125, 0.1317], ["P", 0.875, 0.375, 0.1317], ["P", 0.625, 0.625, 0.1317], ["P", 0.875, 0.875, 0.1317], ["In", 0.01, 0.9888, 0.0872], ["In", 0.2541, 0.2453, 0.0877], ["In", 0.0122, 0.494, 0.0855], ["In", 0.2591, 0.7362, 0.0836], ["In", 0.508, 0.9888, 0.0877], ["In", 0.7555, 0.2454, 0.0918], ["In", 0.4958, 0.5043, 0.0866], ["In", 0.7562, 0.7433, 0.0862], ["P", 0.1455, 0.3711, 0.0396], ["P", 0.3877, 0.1224, 0.0459], ["P", 0.133, 0.8638, 0.0396], ["P", 0.3713, 0.6003, 0.0347], ["P", 0.6354, 0.3759, 0.0518], ["P", 0.8741, 0.1171, 0.0502], ["P", 0.6129, 0.8456, 0.0414], ["P", 0.8965, 0.6293, 0.0411], ["In", 0.9924, 0.2523, 0.0104], ["In", 0.2904, 0.9744, 0.0051], ["In", 0.0416, 0.7168, 0.9912], ["In", 0.2757, 0.4464, 0.9776], ["In", 0.5333, 0.2416, 0.0076], ["In", 0.7441, 0.9857, 0.0114], ["In", 0.4927, 0.7236, 0.9879], ["In", 0.7638, 0.4917, 0.0083], ["O", 0.0521, 0.433, 0.7304], ["O", 0.6292, 0.1264, 0.4593], ["Ga", 0.4349, 0.0481, 0.7024], ["O", 0.1537, 0.5846, 0.9714], ["Ga", 0.0207, 0.84, 0.8875], ["Ga", 0.8329, 0.9238, 0.7306], ["O", 0.5722, 0.4551, 0.8955], ["O", 0.1606, 0.9068, 0.8839], ["Ga", 0.3909, 0.5462, 0.5507], ["O", 0.9715, 0.6386, 0.7628], ["Ga", 0.4357, 0.0647, 0.7919], ["O", 0.2112, 0.5894, 0.7163], ["O", 0.1802, 0.3357, 0.8348], ["Ga", 0.4416, 0.8015, 0.7496], ["O", 0.546, 0.8026, 0.7922], ["O", 0.0714, 0.2225, 0.6969], ["O", 0.7086, 0.2466, 0.7799], ["Ga", 0.1748, 0.0685, 0.7682], ["Ga", 0.3961, 0.6423, 0.8946], ["Ga", 0.1774, 0.1671, 0.934], ["Ga", 0.779, 0.5309, 0.6731], ["Ga", 0.4823, 0.2601, 0.731], ["O", 0.4358, 0.5779, 0.4974], ["O", 0.1865, 0.6225, 0.8052], ["O", 0.653, 0.58, 0.9736], ["Ga", 0.9667, 0.1178, 0.7166], ["Ga", 0.5121, 0.4727, 0.6312], ["O", 0.932, 0.5891, 0.6796], ["Ga", 0.0815, 0.2161, 0.8376], ["O", 0.1286, 0.7247, 0.4662], ["O", 0.8173, 0.1564, 0.9309], ["O", 0.3056, 0.3577, 0.474], ["O", 0.432, 0.3465, 0.969], ["O", 0.7526, 0.8604, 0.842], ["Ga", 0.2779, 0.7315, 0.6094], ["Ga", 0.2826, 0.5736, 0.7665], ["Ga", 0.8129, 0.3143, 0.9387], ["Ga", 0.5034, 0.4562, 0.846], ["Ga", 0.1442, 0.5435, 0.584], ["O", 0.8733, 0.9157, 0.4631], ["O", 0.4634, 0.0309, 0.5004], ["Ga", 0.9976, 0.3298, 0.5766], ["Ga", 0.6722, 0.3972, 0.7638], ["Ga", 0.3412, 0.2627, 0.6529], ["O", 0.2257, 0.8557, 0.6394], ["O", 0.5704, 0.1299, 0.7156], ["Ga", 0.5233, 0.3342, 0.9252], ["O", 0.2732, 0.7317, 0.9037], ["O", 0.655, 0.0034, 0.9017], ["Ga", 0.3053, 0.3132, 0.8001], ["Ga", 0.0376, 0.6412, 0.8135], ["O", 0.6418, 0.8789, 0.6089], ["Ga", 0.9379, 0.7163, 0.5445], ["Ga", 0.1825, 0.8616, 0.6971], ["O", 0.5272, 0.1847, 0.9041], ["O", 0.6669, 0.4546, 0.643], ["Ga", 0.8468, 0.967, 0.5149], ["O", 0.1352, 0.5344, 0.4992], ["O", 0.2949, 0.6738, 0.557], ["O", 0.4208, 0.6493, 0.7666], ["O", 0.8912, 0.1094, 0.5327], ["O", 0.8376, 0.4203, 0.9029], ["O", 0.3021, 0.4175, 0.7588], ["Ga", 0.1725, 0.3301, 0.7246], ["O", 0.706, 0.5954, 0.7189], ["Ga", 0.8139, 0.6995, 0.8469], ["Ga", 0.3768, 0.9104, 0.5199], ["O", 0.292, 0.0317, 0.8065], ["O", 0.7474, 0.9206, 0.682], ["O", 0.2246, 0.8621, 0.5201], ["Ga", 0.2134, 0.0215, 0.8535], ["O", 0.4403, 0.9675, 0.7491], ["O", 0.0427, 0.7356, 0.928], ["Ga", 0.8156, 0.6127, 0.7598], ["O", 0.7023, 0.1894, 0.6335], ["O", 0.6591, 0.6976, 0.4814], ["O", 0.2137, 0.601, 0.6295], ["O", 0.5498, 0.0262, 0.8259], ["Ga", 0.616, 0.0814, 0.5122], ["Ga", 0.0993, 0.9463, 0.5357], ["O", 0.0184, 0.4699, 0.5934], ["O", 0.3811, 0.9567, 0.5763], ["O", 0.3678, 0.1925, 0.702], ["O", 0.0814, 0.6825, 0.5609], ["O", 0.077, 0.3004, 0.527], ["Ga", 0.5124, 0.0416, 0.8798], ["O", 0.896, 0.6384, 0.4981], ["O", 0.9697, 0.7649, 0.8429], ["O", 0.0362, 0.1546, 0.9591], ["O", 0.4055, 0.8233, 0.466], ["O", 0.9266, 0.964, 0.8971], ["O", 0.5974, 0.3545, 0.7169], ["O", 0.6938, 0.4644, 0.5119], ["O", 0.9542, 0.8731, 0.5419], ["Ga", 0.9521, 0.4468, 0.8694], ["Ga", 0.9132, 0.3641, 0.733], ["O", 0.5778, 0.4753, 0.7979], ["Ga", 0.9254, 0.7457, 0.6734], ["Ga", 0.8485, 0.2189, 0.8085], ["Ga", 0.7546, 0.0549, 0.6552], ["O", 0.0216, 0.0285, 0.6628], ["Ga", 0.9781, 0.9652, 0.6151], ["O", 0.416, 0.9727, 0.6565], ["Ga", 0.2848, 0.526, 0.6732], ["Ga", 0.0534, 0.5943, 0.7177], ["O", 0.9123, 0.8193, 0.6243], ["O", 0.2027, 0.225, 0.765], ["O", 0.6718, 0.2002, 0.5426], ["O", 0.3699, 0.8542, 0.9684], ["Ga", 0.6586, 0.1332, 0.9352], ["Ga", 0.6884, 0.7496, 0.6962], ["O", 0.8177, 0.4503, 0.7661], ["Ga", 0.6859, 0.3134, 0.6661], ["O", 0.3798, 0.3668, 0.8487], ["O", 0.2173, 0.3186, 0.9323], ["Ga", 0.5565, 0.6442, 0.8], ["O", 0.8809, 0.9384, 0.978], ["O", 0.8312, 0.7692, 0.7227], ["O", 0.0719, 0.042, 0.4956], ["O", 0.851, 0.2834, 0.4819], ["O", 0.3101, 0.5164, 0.9123], ["Ga", 0.6442, 0.5928, 0.9198], ["O", 0.7514, 0.6639, 0.8933], ["O", 0.5448, 0.7942, 0.7048], ["O", 0.746, 0.685, 0.6498], ["O", 0.1176, 0.9854, 0.588], ["O", 0.6174, 0.092, 0.9858], ["Ga", 0.6483, 0.9108, 0.8065], ["O", 0.2026, 0.9969, 0.7219], ["O", 0.0855, 0.0748, 0.8141], ["O", 0.4725, 0.6119, 0.8474], ["O", 0.3716, 0.9784, 0.8823], ["O", 0.9166, 0.5607, 0.8354], ["Ga", 0.1577, 0.6214, 0.9179], ["Ga", 0.429, 0.8171, 0.6692], ["Ga", 0.7019, 0.1258, 0.7444], ["O", 0.4317, 0.5527, 0.6681], ["O", 0.7239, 0.6627, 0.8011], ["O", 0.9322, 0.2281, 0.7604], ["O", 0.8421, 0.3156, 0.5693], ["Ga", 0.5069, 0.8579, 0.5869], ["O", 0.809, 0.1295, 0.7029], ["Ga", 0.7562, 0.3303, 0.5236], ["Ga", 0.7588, 0.7818, 0.6067], ["Ga", 0.7984, 0.1649, 0.5787], ["O", 0.5093, 0.5281, 0.581], ["O", 0.0105, 0.2072, 0.6069], ["Ga", 0.9905, 0.1935, 0.4977], ["O", 0.066, 0.7605, 0.6967], ["O", 0.6966, 0.9543, 0.5233], ["O", 0.7981, 0.1016, 0.8356], ["O", 0.6574, 0.2971, 0.9524], ["O", 0.3247, 0.7958, 0.7096], ["Ga", 0.7905, 0.9889, 0.8705], ["O", 0.4728, 0.3202, 0.6371], ["Ga", 0.0963, 0.1615, 0.6469], ["O", 0.8217, 0.3763, 0.688], ["O", 0.9498, 0.2996, 0.8416], ["Ga", 0.196, 0.3972, 0.5121], ["O", 0.4307, 0.754, 0.6201], ["O", 0.1601, 0.1483, 0.8804], ["Ga", 0.2344, 0.3992, 0.883], ["Ga", 0.507, 0.7203, 0.4912], ["O", 0.836, 0.034, 0.6073], ["O", 0.0589, 0.1943, 0.4467], ["O", 0.4872, 0.8019, 0.5367], ["O", 0.9656, 0.9855, 0.7434], ["Ga", 0.7465, 0.6049, 0.5155], ["Ga", 0.2924, 0.89, 0.9199], ["Ga", 0.9277, 0.0475, 0.9448], ["O", 0.5119, 0.6837, 0.9271], ["O", 0.8737, 0.3631, 0.9858], ["Ga", 0.2773, 0.9934, 0.6159], ["O", 0.2415, 0.3718, 0.6745], ["O", 0.2619, 0.4511, 0.5592], ["O", 0.7905, 0.6915, 0.5625], ["O", 0.0987, 0.4981, 0.8866], ["O", 0.7171, 0.9795, 0.7634], ["Ga", 0.1819, 0.6975, 0.5172], ["O", 0.4376, 0.2219, 0.7826], ["O", 0.2422, 0.0328, 0.9496], ["O", 0.2501, 0.1445, 0.632]]}, "definitions": "The barrier for holes is the channel's valence edge less the insulator's, and that for electrons is the insulator's conduction edge less the channel's. By our own rule, the glass's valence edge passes over one filled level for every 20 anions, which in oxides usually puts it 0.2 to 0.7 eV under the highest, and with nitrogen can put it further. Its conduction edge passes over up to as many empty levels that are spread over fewer than ten atoms.", "run_times": ["r²SCAN and HSE06 on the channel's crystal in our DFT code (8 atoms): 28 s on 16 vCPUs (AMD EPYC).", "melt, quench and vibrations of the glass with PET-MAD, 6 runs (125 atoms): 2,142 to 2,286 s each on 4 vCPUs (AMD EPYC).", "r²SCAN relaxation of the glass in our DFT code, 6 runs (125 atoms): 135 to 645 s each on 16 vCPUs (AMD EPYC, Intel Xeon).", "levels of the glass in our DFT code, once with HSE06 and twice with dielectric-dependent PBE0, 6 runs (125 atoms): 434 to 827 s each on 16 vCPUs (AMD EPYC).", "melt and quench of the insulator on the channel with PET-MAD, 10 runs (270 atoms): 1,239 to 1,712 s each on 16 vCPUs (AMD EPYC).", "r²SCAN relaxation of the stack in our DFT code, 10 runs (270 atoms): 209 to 577 s each on 16 vCPUs (AMD EPYC, Intel Xeon)."]}